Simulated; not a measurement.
{"formula": "HfZrAl2", "space_group": "Amm2", "property": "electric field gradients and quadrupole couplings", "method": {"name": "r²SCAN", "program": "dft", "known_error": "In our tests on 74 crystals, 83 quadrupole couplings of various elements lay typically 10% from the measured ones, and within 25% four times in five, though small ones can be far off."}, "notes": ["The gradients are for atoms at rest. Vzz is the tensor's principal value of largest size. A coupling is the size of eQVzz/h, for the isotope's tabulated quadrupole moment Q (Stone, IAEA, INDC(NDS)-0833, 2021). A site's number counts its element's sites in the structure's order.", "Spin–orbit coupling is left out, which can move the gradients at and beside Hf. In our tests it moved some heavy elements' by next to nothing, and Bi's in Bi₂Se₃ by over half."], "caution": "Some of these results are doubtful; see the notes after them.", "structure": {"cell": {"a": 4.274, "b": 3.308, "c": 10.86}, "sites": [["Hf", "2a", 0, 0, 0], ["Zr", "2b", 0.5, 0, 0.3219], ["Al", "2a", 0, 0, 0.7311], ["Al", "2b", 0.5, 0, 0.5898]], "relaxed_in": "r²SCAN", "starting_structure": "a calculated one from the Alexandria database"}, "values": {"sites": {"Hf": {"Vzz_1e21_V_per_m2": -20.4, "asymmetry": 0.49, "isotope": "177Hf", "quadrupole_coupling_size_MHz": 1659, "highest_NQR_line_MHz": 347}, "Zr": {"Vzz_1e21_V_per_m2": -9.35, "asymmetry": 0.55, "isotope": "91Zr", "quadrupole_coupling_size_MHz": 39.8, "highest_NQR_line_MHz": 11.3}, "Al1": {"Vzz_1e21_V_per_m2": 2.02, "asymmetry": 0.21, "Vzz_axis": "along b", "isotope": "27Al", "quadrupole_coupling_size_MHz": 7.16, "highest_NQR_line_MHz": 2.13}, "Al2": {"Vzz_1e21_V_per_m2": 2.11, "asymmetry": 0.32, "Vzz_axis": "along b", "isotope": "27Al", "quadrupole_coupling_size_MHz": 7.47, "highest_NQR_line_MHz": 2.2}}}, "ground_state": {"method": "r²SCAN", "program": "dft", "energy_above_hull_meV_per_atom": 33, "magnetic_order": "none"}, "notes_on_the_results": {"notes": ["By Löwdin's projections, Al1's p orbital along the axis of Vzz holds 0.75 electrons, and the two across it 0.83 each on average; Al2's p orbital along the axis of Vzz holds 0.75 electrons, and the two across it 0.83 each on average. These counts move charge from anions to cations, so they compare only between sites with like neighbours, and to about 0.03 electron. In our tests an imbalance of under 0.2 electron followed the gradient poorly.", "At Hf and Zr, a coarser mesh of k-points may change the gradient by up to a quarter, or by 0.04 × 10²¹ V/m² where it is small."]}, "run_times": {"this_property": ["r²SCAN single point with electric field gradients, 2 runs (4 atoms): 14 s (5,400 k-points) and 33 s (13,182 k-points) on 16 vCPUs (AMD EPYC).", "r²SCAN single point (4 atoms, 3,000 k-points): 35 s on 4 vCPUs (AMD EPYC).", "Together these used 15 vCPU-minutes."]}}